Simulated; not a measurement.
{"formula": "BaIn4", "space_group": "I4/mmm", "property": "Bader charges", "method": {"name": "r²SCAN, with Bader's analysis of the density", "program": "our DFT code", "known_error": "In our tests on over 100 crystals, our DFT code's and VASP's mean charges of an element differed by 0.01 e in the median, and by about 0.3 e at most, in perchlorates, where our DFT code's match a calculation with all the electrons."}, "notes": ["Sites are numbered by element in the order of the structure's list, and are given only where an element's atoms differ by 0.05 e or more.", "A Bader charge is not an oxidation state: in a salt it's usually smaller, and in an alloy it also counts how the atoms share the space.", "Our own script averages the atoms' charges, and gives any maximum of the density on a bond between two like atoms of a non-metal or metalloid to those atoms.", "Electrons between the atoms, as in an electride, count as an atom's unless the density has a maximum there."], "caution": "The crystal's structure or ground state is in some doubt; see the notes after the results.", "structure": {"cell": {"a": 5.005, "c": 12.104}, "sites": [["Ba", "2a", 0, 0, 0], ["In", "4d", 0, 0.5, 0.25], ["In", "4e", 0, 0, 0.3828]], "relaxed_in": "r²SCAN", "starting_structure": "a calculated one from the Materials Project"}, "values": {"mean_charges_e": {"Ba": 1.27, "In": -0.32}, "charges_of_unlike_sites_e": {"In1": -0.23, "In2": -0.4}, "mean_basin_volumes_Å3": {"Ba": 30.4, "In": 30.3}}, "ground_state": {"method": "r²SCAN", "program": "our DFT code", "energy_above_hull_meV_per_atom": 0, "magnetic_order": "none"}, "notes_on_the_results": {"notes": ["The remaining notes are on the crystal's structure and ground state.", "Learned potentials relaxed some other structures of this formula and put them higher, and DFT didn't calculate them, so one may still be lower."]}, "run_times": {"this_property": ["Our DFT code, r²SCAN single point with Bader charges (5 atoms, 576 k-points): 12 s on 4 vCPUs (Intel Xeon)."]}}